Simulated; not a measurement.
{"formula": "Al2SbAs", "space_group": "I-42d", "property": "point defect", "of": {"defect": "As on Al's site"}, "method": {"name": "r²SCAN+rVV10 supercell at one k-point, searched from several starting structures in PBEsol, corrected for its size, and set against HSE06's band edges", "program": "VASP 6.6.1, with our DFT code for the band edges and the permittivity, and pydefect 0.10.1 for the correction", "known_error": "This sort of defect wasn't checked systematically, but donors' levels deeper than 0.1 eV were 0.4 eV from measured ones on average, and anion vacancies' 0.6 eV; formation energies were 0.5 eV off for Schottky and Frenkel pairs, nearly all in halides, and a like calculation of neutral oxygen vacancies was 0.8 eV off."}, "notes": ["Charges from +2 to −2 were calculated, in a supercell of 48 atoms whose images lie 11.1 Å apart. There, at one mean-value k-point, away from Γ, VASP relaxed 16 defect structures with PBEsol, and then, with r²SCAN+rVV10, the best at each charge that the defect held. A relaxation stops, often at its first step in the second functional, once it is predicted to gain under 4 meV more in the first or 8 meV in the second, and that gain is counted. One that runs out of steps may have up to 50 meV left. The size correction (after Kumagai and Oba) uses a static permittivity of 11.0 to 11.1 by axis.", "Only the nearest neighbours are listed, so longer bonds may be left out.", "The remaining notes are on the crystal's structure and ground state.", "The gap in r²SCAN+rVV10 is typically 20 to 30% too narrow, by our tests.", "With spin–orbit coupling a gap in r²SCAN+rVV10 is usually too narrow, so it needn't be nearer the real one than the gap without."], "caution": "Some of these results are doubtful; see the notes after them.", "values": {"host_band_gap_eV": 1.83, "stable_charges": [2, 1, 0], "transition_levels": [{"charges": "+2/+1", "above_valence_band_eV": 0.29, "below_conduction_band_eV": 1.54}, {"charges": "+1/0", "above_valence_band_eV": 0.74, "below_conduction_band_eV": 1.09}], "formation_energy_with_fermi_level_at_valence_band_top_eV": {"+2": 1.27, "+1": 1.55, "0": 2.3, "-1": 4.18, "-2": 5.96}, "formation_energy_with_fermi_level_in_mid_gap_eV": 2.3, "growth_for_these_energies": {"favours_the_defect": "most", "chemical_potentials_from_elements_at_0_K_eV": {"As": -0.74, "Al": -0.47}, "in_equilibrium_with": ["the phases into which the crystal would decompose, in its place", "elemental Sb", "solid AlAs from the Materials Project"]}, "opposite_growth": {"chemical_potentials_from_elements_at_0_K_eV": {"As": -1.22, "Al": 0.0}, "in_equilibrium_with": ["the phases into which the crystal would decompose, in its place", "elemental Al", "solid AlSb from the Materials Project"], "adds_to_formation_energy_eV": 0.95}, "unpaired_electrons": {"+2": 0, "+1": 1, "0": 0}, "capture_of_a_carrier": {"charge_before": 1, "captures": "electron", "zero_phonon_line_eV": 1.09, "relaxation_energy_eV": 0.15, "mean_phonon_energy_meV": 29, "huang_rhys_factor": 5.2, "classical_barrier_to_nonradiative_capture_eV": 1.46, "emission_peak_if_radiative_eV": 0.94, "emission_width_at_300_K_eV": 0.22}}, "structure": {"cell": {"a": 5.914, "c": 11.784}, "sites": [["Al", "8d", 0.2763, 0.25, 0.125], ["Sb", "4a", 0, 0, 0], ["As", "4b", 0, 0, 0.5]], "relaxed_in": "r²SCAN+rVV10", "starting_structure": "a calculated one from the Alexandria database"}, "ground_state": {"method": "r²SCAN+rVV10", "program": "our DFT code", "energy_above_hull_meV_per_atom": 18, "magnetic_order": "none"}, "notes_on_the_results": {"notes": ["Aligned by the mean electrostatic potential, HSE06's valence-band top lies 0.22 eV below r²SCAN+rVV10's, and its conduction-band bottom 0.11 eV above r²SCAN+rVV10's, whose gap is 1.50 eV with the supercell's settings. These values leave out spin–orbit coupling, which narrows the ground state's gap by 0.14 eV. Unless it is said below, a deep level stays put while those edges move, so its depth changes by that edge's shift.", "No negative state was found to be stable in the gap (though −2 misses by only 0.01 eV).", "At a charge of +2, it has 2 As at 2.51 Å and 2 Sb at 2.69 Å, where Al had 2 As at 2.47 Å and 2 Sb at 2.65 Å. At a charge of +1, with one unpaired electron and 79% of the atoms' spin on three As and two Sb, it has 2 As at 2.57 Å and 2 Sb at 2.71 Å, where Al had 2 As at 2.47 Å and 2 Sb at 2.65 Å. At a charge of 0, it has 2 As at 2.63 Å and 2 Sb at 2.73 Å, where Al had 2 As at 2.47 Å and 2 Sb at 2.65 Å.", "At a charge of −2 it or the atoms near it can rearrange, but the best such structure that was found misses being stable by 0.01 eV where it comes nearest: it has 2 As at 2.62 to 2.72 Å, 1 Al at 2.65 Å and 2 Sb at 2.73 to 3.34 Å, where Al had 2 As at 2.47 Å and 2 Sb at 2.65 Å, and lies 1.0 Å off the site.", "These energies put the crystal 18 meV per atom above its competing phases of other formulas, which is within the functional's error, so it is taken as level with them, which narrows the chemical potentials' range or fixes them.", "At a charge of +1 the defect can capture an electron from the conduction-band bottom, which frees 1.09 eV. The atoms then move, by 2.1 amu^½ Å in mass-weighted distance, and give 0.15 eV to phonons, so the emission peaks at 0.94 eV. Of that relaxation, 0.03 eV is the correction for the cell's size, mostly for the ions' polarisation beyond it. The motion and its forces are only those within the cell. By the forces that set off that motion, the phonons' mean energy is 29 meV, and so the Huang–Rhys factor is 5.2. That makes the band 0.16 eV wide at half its height in the cold, and 0.22 eV at 300 K. The two states' parabolas cross 1.5 eV up, which is the classical barrier to capture without light. Any error in HSE06's gap passes into these energies. Stiff modes rule the phonons' mean energy, so the Huang–Rhys factor is a lower bound. In our tests in GaN, this method's emission peaks were 0.15 to 0.9 eV too low.", "That near the valence-band top, and at so high a charge, (+2/+1) may not lie in the gap at all, given the error of the correction for the cell's size."]}, "run_times": {"this_property": ["Our DFT code, r²SCAN single point, 2 runs (8 atoms): 6 s (75 k-points) and 6 s (200 k-points) on 4 vCPUs.", "Our DFT code, r²SCAN single point with band energies, 3 runs (8 atoms): from 7 s (75 k-points, bands at 49 k-points) to 8 s (5×5×5 k-mesh, bands at 4 k-points) on 4 vCPUs, summing to 22 s.", "Our DFT code, HSE06 single point with band energies (8 atoms, 75 k-points, bands at 2 k-points): 37 s on 16 vCPUs (AMD EPYC).", "Our DFT code, r²SCAN DFPT Γ-point phonons, permittivity and Born charges with their ground state (8 atoms, 75 k-points, 7×7×7 k-mesh for the density and further k-points of its own for the field's response): 34 s on 16 vCPUs (AMD EPYC).", "pydefect, finite-size charge corrections, 16 runs: 2 to 3 s each on 4 vCPUs (AMD EPYC), summing to 46 s.", "Its runs, timed or not, include those on the perfect crystal, and any on an element, but not those behind its hull of competing phases."]}}